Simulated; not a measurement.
{"formula": "HfSiTe4", "space_group": "Cmc2_1", "property": "spin–orbit splittings at the band edges", "method": {"name": "r²SCAN with spin–orbit coupling", "program": "dft", "known_error": "In our tests on 11 semiconductors with no atom heavier than tellurium, r²SCAN's split-off energies were typically 5% under the measured ones (in Carrier and Wei, arXiv:cond-mat/0403409), while its gaps are usually too narrow, and its spin splittings have had only one test against measurement (Sakano et al., arXiv:1205.3005)."}, "notes": ["The bands, and so the gap, were made self-consistent with spin–orbit coupling, with no atom moved.", "Coordinates of k are in the reciprocal axes of the conventional cell.", "The remaining notes are on the crystal's structure and ground state.", "Without spin–orbit coupling, a narrow gap in r²SCAN+rVV10 of a compound of Sb, Te, Hg or Tl can be too wide as well as too narrow."], "values": {"r²SCAN_gap_without_the_coupling_eV": 0.56, "r²SCAN_gap_with_the_coupling_eV": 0.47, "valence_top_at": "near k = (0.01, 1, 0)", "conduction_bottom_at": "near k = (0.01, 0.02, 0.48)", "valence_spin_splitting_meV": 11, "valence_spin_splitting_coefficient_α_eV_Å": 0.27, "conduction_spin_splitting_meV": 4}, "structure": {"cell": {"a": 3.967, "b": 16.056, "c": 10.93}, "sites": [["Hf", "4a", 0, 0.1551, 0], ["Si", "4a", 0, 0.2691, 0.1898], ["Te", "4a", 0, 0.1258, 0.7224], ["Te", "4a", 0, 0.2206, 0.4184], ["Te", "4a", 0, 0.3976, 0.6871], ["Te", "4a", 0, 0.4793, 0.4669]], "relaxed_in": "r²SCAN+rVV10", "starting_structure": "a calculated one from the Alexandria database"}, "ground_state": {"method": "r²SCAN+rVV10", "program": "dft", "energy_above_hull_meV_per_atom": 31, "magnetic_order": "none"}, "notes_on_the_results": {"notes": ["Without the coupling, the valence edge at the zone-boundary point k = (0, 1, 0) has three levels within 430 meV. With it, the second pair of levels there lies 268 meV lower than the first, and the third 603 meV lower. The closest fit to one threefold level has a split-off energy of 374 meV. That doesn't count as a value, since levels so far apart may be unrelated, and fit by chance.", "Without the coupling, the conduction edge isn't a threefold level that lies clear of the other bands, so it gets no split-off energy.", "Spins at the valence edge: the band's two branches lie 11 meV apart. The edge lies 0.022 Å⁻¹ from the zone-boundary point k = (0, 1, 0), where time reversal makes them meet, and 2.2 meV higher than the band there. Near that point they part by 2αk, with a linear coefficient α of 0.27 eV Å along [1 0 0], 0.07 along [0 1 0], and next to nothing at right angles to both. The spins keep mostly to one axis, along [0 1 0]. Their component along it makes up 96% of their squared length, with each direction of k weighted by its splitting squared. Rashba's pattern makes up 71% of the spins' squared length, with the same weights.", "Spins at the conduction edge: the band's two branches lie 3.5 meV apart. The edge lies 0.018 Å⁻¹ from the zone-boundary point k = (0, 0, 0.5), where time reversal makes them meet, and 3.2 meV lower than the band there. At that point the level is fourfold, or nearly, so no one linear coefficient describes it. In the directions that were tried, a step of 0.004 Å⁻¹ parts the two levels nearest the gap as an α of up to 0.09 eV Å would, which doesn't count."]}, "run_times": {"this_property": ["r²SCAN single point, 2 runs (12 atoms): 19 s (48 k-points) and 29 s (120 k-points) on 4 vCPUs (AMD EPYC).", "r²SCAN single point with band energies (12 atoms, 80 k-points, bands at 99 k-points): 22 s on 16 vCPUs (AMD EPYC).", "r²SCAN single point with band energies (12 atoms, 80 k-points, bands at 8 k-points): 28 s on 4 vCPUs (AMD EPYC).", "r²SCAN+SOC single point with band energies (12 atoms, 81 k-points, with a search for the band edges over many further k-points): 80 s on 16 vCPUs (AMD EPYC).", "Together these used 32 vCPU-minutes."]}}